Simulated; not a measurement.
{"formula": "MgZnO2", "space_group": "Pmc2_1", "property": "point defect", "of": {"defect": "Fe on Mg's site"}, "method": {"name": "HSE06 supercell at one k-point, with the atoms relaxed from where r²SCAN left them after a search in PBEsol, and corrected for its size, with r²SCAN's changes of energy in a larger supercell of 160 atoms", "program": "VASP 6.6.1, with our DFT code for the band gap and the permittivities, and pydefect 0.10.1 for the correction", "known_error": "Twelve levels of V to Ni in five semiconductors, none an oxide or halide, lay 0.2 eV too near the valence band on average and up to 0.75; those tests had no larger supercell and no relaxation in the hybrid."}, "notes": ["Charges from +2 to −2 were calculated, in a supercell of 64 atoms whose images lie 10.0 Å apart. There, at one mean-value k-point, away from Γ, VASP relaxed 31 defect structures with PBEsol, and then, with r²SCAN, the best at each charge that the defect held. A relaxation stops, often at its first step in the second functional, once it is predicted to gain under 4 meV more in the first or 8 meV in the second, and that gain is counted. One that runs out of steps may have up to 50 meV left. The size correction (after Kumagai and Oba) uses a static permittivity of 6.5 to 7.7 by axis.", "Where Fe has a partly filled d or f shell, its levels are less sure, since its starting structures and spins are r²SCAN's, and a hybrid too can misplace such a shell.", "An electron that might trap itself beside it wasn't sought. Only the nearest neighbours are listed, so longer bonds may be left out.", "The remaining notes are on the crystal's structure and ground state.", "The gap in r²SCAN is typically 20 to 30% too narrow, by our tests."], "caution": "Some of these results are doubtful; see the notes after them.", "structure": {"cell": {"a": 3.265, "b": 5.614, "c": 5.153}, "sites": [["Mg", "2a", 0, 0.1706, 0], ["Zn", "2b", 0.5, 0.3329, 0.5002], ["O", "2a", 0, 0.1638, 0.6163], ["O", "2b", 0.5, 0.3324, 0.1146]], "relaxed_in": "r²SCAN", "starting_structure": "an ordered model of a disordered alloy, made by putting other elements into a structure from the Materials Project or the Crystallography Open Database and relaxing it with the learned potential PET-OMat"}, "values": {"host_band_gap_eV": 3.86, "stable_charges": [1, 0], "transition_levels": [{"charges": "+1/0", "above_valence_band_eV": 2.92, "below_conduction_band_eV": 0.94}], "capture_of_a_carrier": {"charge_before": 0, "captures": "hole", "zero_phonon_line_eV": 2.92, "relaxation_energy_eV": 1.06, "mean_phonon_energy_meV": 68, "huang_rhys_factor": 15.6, "classical_barrier_to_nonradiative_capture_eV": 0.82, "emission_peak_if_radiative_eV": 1.86, "emission_width_at_300_K_eV": 0.68}}, "ground_state": {"method": "r²SCAN", "program": "our DFT code", "energy_above_hull_meV_per_atom": 51, "magnetic_order": "none"}, "notes_on_the_results": {"notes": ["VASP then relaxed the perfect cell and three of the defect's structures in HSE06, on the same lattice. The perfect cell's atoms moved by up to 0.01 Å, which gained 0.00 eV, and the defect's structures were given the same moves beforehand. The valence-band top is the perfect cell's highest level, moved by r²SCAN's step from its k-point to the true top, and the gap of 3.9 eV is HSE06's by our DFT code.", "With r²SCAN, VASP also relaxed the states that are stable or nearly so in a larger supercell, of 160 atoms whose images lie 13.1 Å apart, and corrected them likewise. That changed their energies by −0.02 eV at +1 and −0.02 eV at 0. HSE06 wasn't run in that cell, and its energies at those charges are given the same changes.", "As the Fermi level rises through the gap, the defect's charge goes from +1 to 0. (+1/0) lies 2.92 eV above the valence-band top and 0.94 eV below the conduction-band bottom. No negative state was found to be stable in the gap.", "Counting from the valence-band top, the study from r²SCAN's energies, in the same gap, has (+1/0) at 3.30 eV.", "At a charge of 0, with four unpaired electrons and 95% of the atoms' spin on one Fe, it has 4 O at 2.00 to 2.03 Å, where Mg had 4 O at 1.97 Å. At a charge of +1, with five unpaired electrons and 86% of the atoms' spin on one Fe, it has 4 O at 1.90 Å, where Mg had 4 O at 1.97 Å.", "The defect's own relaxation in HSE06 gained 0.01 eV at +1, 0.07 eV at 0 and 0.03 eV at −2.", "At a charge of 0 the defect can capture a hole from the valence-band top, which frees 2.92 eV. The atoms then move, by 1.3 amu^½ Å in mass-weighted distance, and give 1.06 eV to phonons, so the emission peaks at 1.86 eV. Of that relaxation, 0.35 eV is the correction for the cell's size, mostly for the ions' polarisation beyond it. The motion and its forces are only those within the cell. By the forces that set off that motion, the phonons' mean energy is 68 meV, and so the Huang–Rhys factor is 16. That makes the band 0.63 eV wide at half its height in the cold, and 0.68 eV at 300 K. The two states' parabolas cross 0.82 eV up, which is the classical barrier to capture without light. Any error in HSE06's gap passes into these energies. Stiff modes rule the phonons' mean energy, so the Huang–Rhys factor is a lower bound. This isn't the light of a transition within Fe's own d or f shells, which wasn't calculated. In our one test, HSE06 put the emission of C in GaN 0.6 eV too low.", "HSE06 often makes so wide a gap too narrow, by a few tenths of an eV or, in the widest, by over 2 eV, so levels may lie further from one edge or both than is given, and one just inside the true gap may be missed.", "Another form of this crystal is 1 meV per atom lower, so this one may be unstable to a distortion that this supercell can't hold."]}, "run_times": {"this_property": ["Our DFT code, r²SCAN single point (8 atoms, 90 k-points): 12 s on 4 vCPUs (Intel Xeon).", "Our DFT code, HSE06 single point with band energies (8 atoms, 108 k-points, bands at 4 k-points): 38 s on 16 vCPUs (AMD EPYC).", "Our DFT code, r²SCAN single point with band energies (8 atoms, 250 k-points, bands at 4 k-points): 14 s on 4 vCPUs (Intel Xeon).", "Our DFT code, r²SCAN DFPT Γ-point phonons, permittivity and Born charges with their ground state (8 atoms, 160 k-points, further k-points of its own for the field's response): 16 s on 16 vCPUs (AMD EPYC).", "pydefect, finite-size charge corrections, 36 runs: 1 to 3 s each on 4 vCPUs, summing to 76 s.", "Its runs, timed or not, include those on the perfect crystal, and the semilocal search for the defect's structures."]}}